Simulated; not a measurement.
{"formula": "PrB2C2", "space_group": "P4/mbm", "property": "plasma frequency and Fermi velocity", "method": {"name": "r²SCAN", "program": "Our DFT code and BoltzTraP2 26.3.1", "known_error": "In our tests on 28 metals, its plasma frequencies missed the measured ones by 13% in the median and were mostly too high, most of all in the magnets Fe and FeSn, at 1.7 and 2.6 times the measured."}, "notes": ["BoltzTraP2 interpolated the bands from 180 irreducible k-points. The sums over the Fermi surface are at 300 K, without spin–orbit coupling. The plasma frequency is Drude's, unscreened. All electrons are taken to have one mean free path λ, which isn't calculated. Correlations that make electrons heavier are left out.", "The remaining notes are on the crystal's structure and ground state.", "Pr is calculated as trivalent, with its 4f electrons held in the core, so their moment and levels are left out. Its PAW file is pslibrary's, regenerated with an added f projector that was set by agreement with VASP."], "values": {"plasma_frequency_eV": 5.16, "rms_fermi_velocity_1e5_m_per_s": 7.82, "resistivity_times_mean_free_path_1e-16_ohm_m2": 15.5, "lowest_plasma_frequency_eV": 4.89, "highest_plasma_frequency_eV": 5.29, "resistivity_times_mean_free_path_along_best_axis_1e-16_ohm_m2": 15.1, "resistivity_times_mean_free_path_along_worst_axis_1e-16_ohm_m2": 16.2}, "structure": {"cell": {"a": 5.39, "c": 3.897}, "sites": [["Pr", "2a", 0, 0, 0], ["B", "4h", 0.138, 0.638, 0.5], ["C", "4h", 0.3393, 0.8393, 0.5]], "relaxed_in": "r²SCAN", "starting_structure": "a measured one from the Crystallography Open Database"}, "ground_state": {"method": "r²SCAN", "program": "our DFT code", "energy_above_hull_meV_per_atom": 0, "magnetic_order_without_4f_moments": "none"}, "notes_on_the_results": {"notes": ["The plasma frequency is 5.29 eV in the ab plane and 4.89 along c, with a root mean square of 5.16. On their own k-mesh, these sums have 0.19 states per eV and atom at the Fermi level.", "The resistivity times λ is 15.1 × 10⁻¹⁶ Ω m² in the ab plane and 16.2 along c, with a harmonic mean of 15.5."]}, "run_times": {"this_property": ["Our DFT code, r²SCAN single point with band energies (10 atoms, 350 k-points, bands at 80 k-points): 7 s on 4 vCPUs (AMD EPYC).", "Our DFT code, r²SCAN single point with band energies, 2 runs (10 atoms, 350 k-points): 7 s (bands at 180 k-points) and 13 s (bands at 320 k-points) on 16 vCPUs (AMD EPYC).", "BoltzTraP2, band interpolation and Boltzmann transport, 2 runs (10 atoms, 2 bands): 10 s (80 irreducible k-points) and 11 s (180 irreducible k-points) on 4 vCPUs (AMD EPYC).", "Together these used 7.2 vCPU-minutes."]}}